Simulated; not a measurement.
{"formula": "Pd3GaO6", "space_group": "Cmmm", "property": "a calculation that gave no result", "of": {"calculation": "magnetocrystalline anisotropy", "settings": {"functional": "r2SCAN", "self-consistent": false}}, "method": {"name": "magnetocrystalline anisotropy, for the crystal as relaxed in r²SCAN", "program": "dft"}, "notes": ["The remaining notes are on the crystal's structure and ground state.", "Without a U, r²SCAN can turn an insulating oxide or halide with moments into a metal.", "r²SCAN can give a metal moments that are too large, or that the real one lacks, and can choose the wrong order."], "structure": {"cell": {"a": 7.238, "b": 9.895, "c": 3.088}, "sites": [["Pd", "2a", 0, 0, 0], ["Pd", "4f", 0.25, 0.25, 0.5], ["Ga", "2b", 0.5, 0, 0], ["O", "4j", 0, 0.3677, 0.5], ["O", "8p", 0.2093, 0.1246, 0]], "relaxed_in": "r²SCAN", "starting_structure": "a calculated one from the Alexandria database"}, "ground_state": {"method": "r²SCAN", "program": "dft", "energy_above_hull_meV_per_atom": 77, "magnetic_order": "antiferromagnetic"}, "notes_on_the_results": {"notes": ["The anisotropy is not settled, since the spins' response to spin–orbit coupling could not be solved."]}, "run_times": {"this_calculation": ["r²SCAN single point with force-theorem magnetic anisotropy, stopped by an error (20 atoms, 200 k-points, spin-polarised): 69 s on 16 vCPUs (AMD EPYC)."]}}